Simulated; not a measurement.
{"formula": "Rb4Pt2AsP", "space_group": "Amm2", "property": "orbital make-up of the electronic states", "method": {"name": "r²SCAN+rVV10, with Löwdin's projections of the states", "program": "our DFT code", "known_error": "In our tests on 61 crystals, our DFT code and VASP agreed within 0.05 eV on a centre and 1 point on a share nine times in ten, but another choice of orbitals often changes a share by 10 to 60% of itself, and typically moves a centre by 0.1 eV, or by 0.3 for an early metal's d and 0.7 for a metal's p."}, "notes": ["Our DFT code projects the states on free atoms' orbitals, made orthogonal by Löwdin's method, and our own script averages over energy, so counts and shares are approximate.", "A shell's centre is the mean energy of the middle 80% of its filled states, over all its element's atoms, and its marks are the means around their 10% and 90% points. Its count includes its share of the bonds, so a formally empty shell has one too.", "Energies are from the Fermi level, and states are counted down to −12 eV, or −17 for Rb 4p, As 4s, As 4p and P 3p. A shell may have gaps between its marks, so its centre is a mean and needn't be a level. Weight in a distant band can pull a mark far out, and the centre too.", "Densities of states are of both spins, and are converged to about 5%, except beside narrow peaks and in dips. Those at the Fermi level are averaged over about 0.1 eV, so beside a steep edge they take in its tail.", "The empty d shell of Rb isn't projected on, though those of Ca, Sr and Ba are. So the other atoms' figures take in part of that weight, and can read up to about a fifth higher than they would beside one of those three.", "The rest of the states lies in shells that aren't named, such as most elements' outer s, or in no orbital, as between the atoms. Most metals' empty p shells aren't projected on, so their neighbours' counts and shares take in part of that weight.", "These states are calculated without spin–orbit coupling, which would split Pt 5d and Rb 4p.", "The remaining notes are on the crystal's structure and ground state.", "r²SCAN+rVV10 can give a metal moments that are too large, or that the real one lacks, and can choose the wrong order."], "caution": "The crystal's structure or ground state is in some doubt; see the notes after the results.", "values": {"filled_shells": {"Rb 4p": {"electrons_per_atom": 6.0, "centre_eV": -12.41, "lower_mark_eV": -12.9, "upper_mark_eV": -12.0}, "Pt 5d": {"electrons_per_atom": 9.1, "centre_eV": -2.65, "lower_mark_eV": -4.5, "upper_mark_eV": -1.2}, "As 4s": {"electrons_per_atom": 1.7, "centre_eV": -10.28, "lower_mark_eV": -11.7, "upper_mark_eV": -6.9}, "As 4p": {"electrons_per_atom": 4.3, "centre_eV": -2.03, "lower_mark_eV": -4.6, "upper_mark_eV": -0.3}, "P 3p": {"electrons_per_atom": 4.1, "centre_eV": -2.63, "lower_mark_eV": -4.9, "upper_mark_eV": -0.5}}, "states_at_the_fermi_level_per_eV_per_atom": 0.19, "mean_states_per_eV_per_atom_in_ranges_from_the_fermi_level": {"−1.5 to 0 eV": 0.53, "−0.3 to 0 eV": 0.56, "0 to 0.3 eV": 0.25, "0 to 1.5 eV": 0.17}, "shares_at_the_fermi_level_percent": {"Pt 5d": 36, "As 4p": 28, "P 3p": 19, "the rest": 17}, "states_at_the_fermi_level_per_eV_per_atom_of_its_element": {"Pt 5d": 0.28, "As 4s": 0.001, "As 4p": 0.43, "P 3p": 0.3}}, "structure": {"cell": {"a": 5.763, "b": 10.205, "c": 7.8}, "sites": [["Rb", "4d", 0, 0.1709, 0], ["Rb", "4e", 0.5, 0.1731, 0.2991], ["Pt", "4c", 0.2479, 0, 0.6571], ["As", "2a", 0, 0, 0.4009], ["P", "2b", 0.5, 0, 0.8846]], "relaxed_in": "r²SCAN+rVV10", "starting_structure": "a calculated one from the Open Quantum Materials Database"}, "ground_state": {"method": "r²SCAN+rVV10", "program": "our DFT code", "energy_above_hull_meV_per_atom": 15, "magnetic_order": "antiferromagnetic", "kind_of_order_is_decided_in_this_method": false}, "notes_on_the_results": {"notes": ["Within 1.5 eV of the Fermi level the density of states, per eV and atom and averaged over about 0.1 eV, is highest (0.84) at −1.15 eV. It stays above half of that from −1.33 to −0.78 eV. Within 1.5 eV of the Fermi level it is lowest (0.029) at +1.40 eV.", "The remaining notes are on the crystal's structure and ground state.", "The magnetic order is undecided, since the lowest states are too close to rank with confidence.", "Spin–orbit coupling takes the ground state's density of states at the Fermi level from 0.19 to 0.25 per eV per atom."]}, "run_times": {"this_property": ["Our DFT code, r²SCAN+rVV10 single point with density of states (16 atoms, 120 k-points, 756-point k-mesh for the density of states, spin-polarised): 3.8 min on 16 vCPUs (Intel Xeon)."]}}